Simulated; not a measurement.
{"formula": "Ba3(PO4)2", "space_group": "R-3m", "property": "surface energy and band edges", "of": {"face": "(0 1 -1 5)", "termination": "3 O, with O at 0.57 Å beneath it as cut"}, "method": {"name": "r²SCAN on a slab, with HSE06 for the band edges that are marked so", "program": "dft", "known_error": "In our tests on ten faces, ionisation energies were on average 0.4 eV off in HSE06 and 0.8 in r²SCAN, and up to 1.1 and 1.7 too low (MgO), and seven faces' affinities 0.3 and 0.4 eV off on average, and up to 0.9 and 1.2; the surface energy is untested."}, "notes": ["The band edges are the crystal's own, and leave out the face's states in the gap.", "The cut breaks 23.3 Ba–O (2.65 to 3.24 Å) bonds per nm², for the two new faces together.", "The slab is bare and stoichiometric. A learned potential (PET-OMat) chose its cut and starting positions, from which r²SCAN relaxed it, with its middle held. A reconstruction may have been missed.", "The remaining notes are on the crystal's structure and ground state.", "The gap in r²SCAN is typically 20 to 30% too narrow, by our tests."], "caution": "Some of these results are doubtful; see the notes after them.", "structure": {"cell": {"a": 5.613, "c": 21.063}, "sites": [["Ba", "3a", 0, 0, 0], ["Ba", "6c", 0, 0, 0.2088], ["P", "6c", 0, 0, 0.4075], ["O", "6c", 0, 0, 0.3345], ["O", "18h", 0.1501, 0.8499, 0.5674]], "relaxed_in": "r²SCAN", "starting_structure": "a measured one from the Crystallography Open Database", "slab": {"atoms": 78, "thickness_A": 19.1, "surface_cell": {"a": 5.61, "b": 11.08, "gamma": 75.3}}}, "values": {"surface_energy_J_per_m2": 0.69, "ionisation_energy_eV": 6.41, "electron_affinity_eV": 0.48, "ionisation_energy_hse06_eV": 7.21, "electron_affinity_hse06_eV": 0.21, "gap_at_face_eV": 4.82, "filled_surface_states_above_valence_top_eV": 0.31, "empty_surface_states_below_conduction_bottom_eV": 0.8, "tensile_surface_stress_averaged_over_directions_N_per_m": 0.7, "outer_atoms_move_out_from_slab_middle_A": {"O": -0.11}}, "ground_state": {"method": "r²SCAN", "program": "dft", "energy_above_hull_meV_per_atom": 0, "magnetic_order": "none"}, "notes_on_the_results": {"notes": ["The lowest of the face's empty states lies only 1.28 eV under the vacuum level, and so may reach well outside the face."]}, "run_times": {"this_property": ["The learned potential PET-OMat, first guess at the structure, which DFT may not use (13 atoms): 10 s on 4 vCPUs (AMD EPYC).", "The learned potential PET-OMat, screening and relaxations of candidate slabs, 3 runs (at most 128 atoms): from 1.9 min (1 face) to 8.9 min (12 faces) on 16 vCPUs, summing to 13 min.", "r²SCAN relaxation in a fixed cell (26 atoms, 9 k-points, cell with vacuum, 5 steps): 19 s on 4 vCPUs (AMD EPYC).", "r²SCAN relaxation in a fixed cell, 5 runs (9 k-points, cell with vacuum): from 10 s (39 atoms, 2 steps) to 36 s (78 atoms, 6 steps) on 16 vCPUs (AMD EPYC), summing to 2.0 min.", "r²SCAN single point, 7 runs: from 8 s (13 atoms, 4×4×4 k-mesh) to 29 s (39 atoms, 6 k-points, cell with vacuum) on 4 vCPUs (AMD EPYC), summing to 1.8 min.", "r²SCAN single point, 5 runs (cell with vacuum): from 15 s (39 atoms, 12 k-points) to 35 s (78 atoms, 8 k-points) on 16 vCPUs (AMD EPYC), summing to 2.0 min.", "r²SCAN single point with band energies, 3 runs (cell with vacuum): from 17 s (39 atoms, 16 k-points, bands at 12 k-points) to 62 s (78 atoms, 8 k-points, bands at 18 k-points) on 16 vCPUs (AMD EPYC), summing to 2.2 min.", "r²SCAN single point with band energies, 2 runs (13 atoms, bands at 1 k-point): 6 s (36 k-points) and 7 s (49 k-points) on 4 vCPUs (AMD EPYC).", "HSE06 single point with band energies (13 atoms, 36 k-points, bands at 4 k-points): 15 s on 16 vCPUs (AMD EPYC).", "HSE06 single point, 3 runs (cell with vacuum): from 97 s (26 atoms, 9 k-points) to 41 min (52 atoms, 9 k-points) on 16 vCPUs (AMD EPYC), summing to 48 min.", "Together these used 18 vCPU-hours.", "These runs were for 3 cuts of its faces together."]}}